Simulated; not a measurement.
{"formula": "(VO)2F4·3H2O", "space_group": "C2/c", "property": "lattice thermal conductivity", "of": {"temperature_K": 300}, "method": {"name": "the phonons' Boltzmann equation with three-phonon, four-phonon and isotope scattering but none by spins, and wave-like tunnelling between branches, on forces from r²SCAN+U+rVV10", "program": "The DFT code, phono3py 4.13 and FourPhonon 1.3, with our own scripts for the force constants", "known_error": "In our tests near 300 K, some in PBEsol, crystals that were too anharmonic for this method or had imaginary modes came out at 0.3 to 4 times the measured value."}, "notes": ["The forces are those of the antiferromagnetic state that was calculated, at 0 K. Heat that the spins carry is left out, and so is their scattering of phonons. That scattering would lower the lattice's part, above all where the spins are disordered. In our test at 300 K, MnF₂, MnO and MnTe, and NiO and Fe₂O₃ with a U, came out at 0.7 to 1.4 times their measured conductivities, but Cr₂O₃ at 3.4 times.", "An element's sites are numbered in the order in which the structure lists them.", "Wavevectors q are in the reciprocal axes of the conventional cell.", "The remaining notes are on the crystal's structure and ground state.", "r²SCAN+U+rVV10 can choose the wrong magnetic order, or give one to a crystal that really has none.", "A U can give moments to a compound with one d electron that really has none, as it does the metal SrVO₃, and VO₂, whose ions really pair."], "caution": "Some of these results are doubtful; see the notes after them.", "structure": {"cell": {"a": 14.178, "b": 4.8, "c": 9.439, "beta": 103.13}, "sites": [["V", "8f", 0.1822, 0.1976, 0.1195], ["O", "4e", 0, 0.795, 0.25], ["O", "8f", 0.0956, 0.3474, 0.1704], ["O", "8f", 0.1031, 0.0642, 0.4743], ["H", "8f", 0.0433, 0.3326, 0.7141], ["H", "8f", 0.0633, -0.0187, 0.383], ["H", "8f", 0.1332, 0.2382, 0.4536], ["F", "8f", 0.1983, 0.4562, 0.9672], ["F", "8f", 0.2085, 0.1252, 0.7446]], "relaxed_in": "r²SCAN+U+rVV10 (U = 1 eV on V)", "starting_structure": "a measured one from the Crystallography Open Database"}, "values": {"conductivity_W_per_m_K": null}, "ground_state": {"method": "r²SCAN+U+rVV10", "program": "dft", "energy_above_hull_meV_per_atom": 0, "magnetic_order": "antiferromagnetic"}, "notes_on_the_results": {"notes": ["The conductivity isn't settled, since the calculation gives its phonons a mean width of 9.0% of their frequencies, which is too wide for the method, whose limit is 8%. That width may be the method's error, since the crystal has stiff bonds, with phonons up to 3547 cm⁻¹, and where such bonds swing, as in a molecular ion, this method can overstate four-phonon scattering. Without four-phonon scattering, whose calculated rates are unsure once they are so high, the mean width would be 2.6%. The fitted force constants give no imaginary phonon.", "Much of the heat would pass by tunnelling between modes, which this method overestimates in a crystal of weakly bound layers, chains or molecules. The solution itself came to 2.17 W/(m K), as a mean over directions. That and the figures below may be far off, and count as no values. In our tests, crystals that were too anharmonic mostly came out at 0.4 to 0.9 times their measured conductivities, but CuI at 4 times. The force constants were fitted to the forces in 70 randomly displaced supercells, with Born charges found by perturbation theory with PBEsol+U, on the crystal as relaxed in that, with a U of 2.4 eV on V.", "By direction, the solution came to 1.31 W/(m K) along a, 3.07 along b and 2.10 along c. The lowest isn't settled, since much of it is tunnelling between modes, which this method overestimates across weakly bound layers or chains.", "The heat capacity is 2.67 MJ/(m³ K). In displacements as large as classical thermal motion's, the cubic forces are 20% of the harmonic ones. The strongest bonds set that figure, which says little of a loosely held atom. Over all the modes, most of which carry little heat, the phonons' widths are on average 9.0% of their frequencies, and would be 2.6% without four-phonon scattering. Four-phonon collisions make 27% of the scattering of those that carry the heat.", "Half of the heat is carried by phonons below 52 cm⁻¹, and nine tenths below 142, in a spectrum that reaches 3547 and whose widest gap runs from 1648 to 3002. Half is carried by free paths of over 14 nm, in modes that hold 0.81% of the heat capacity. Half is carried by phonons that are faster than 2.4 km/s, and half by those that live longer than 5.6 ps. These medians follow whichever modes still carry the heat, so more scattering can raise them.", "By frequency, 45% of the heat is carried below 50 cm⁻¹, and from there, in steps of 25 cm⁻¹, the shares are 28, 12, 3, 2, 1, 1 and 1%, with 5% above 225. By branch, counted from the lowest at each wavevector, the first 6 carry 21, 33, 17, 6, 8 and 3%, and the other 96 together 12%.", "These are the 8 modes with the largest shares of the heat on this mesh of 126 wavevectors, each with its number of equivalent wavevectors, its frequency, speed and lifetime, and their joint share: branch 2 at q = (0, 1/7, 0), ×2, 30 cm⁻¹, 3.0 km/s, 24 ps, 5.6%; branch 2 at q = (1/3, 1/7, 0), ×4, 39 cm⁻¹, 3.0 km/s, 13 ps, 4.7%; branch 3 at q = (1/3, 0, 0), ×2, 32 cm⁻¹, 3.9 km/s, 13 ps, 3.7%; branch 3 at q = (0, 1/7, 0), ×2, 52 cm⁻¹, 4.7 km/s, 6.5 ps, 3.6%; branch 2 at q = (0, 1/7, 1/3), ×4, 50 cm⁻¹, 2.7 km/s, 8.9 ps, 3.0%; branch 2 at q = (1/3, 1/7, −1/3), ×4, 49 cm⁻¹, 2.9 km/s, 8.3 ps, 3.0%; branch 2 at q = (0, 0, 1/3), ×2, 35 cm⁻¹, 2.4 km/s, 15 ps, 2.8%; branch 3 at q = (1/3, 1/7, 0), ×4, 58 cm⁻¹, 3.8 km/s, 4.2 ps, 2.4%. The modes nearest Γ also stand for the longer waves that the mesh misses, so their shares, and those of the lowest frequencies, depend on the mesh. The four-phonon rates are sampled at random, so the lifetime and share of a mode that is scattered mostly that way can be far off.", "It would be 33% higher without four-phonon scattering, the same with one isotope of each element, and 1% lower by relaxation times, which treat every collision as resisting the flow. Tunnelling between modes gives 28% of it, or 0.61 W/(m K), which is left out of the shares of the heat above. Our own correction for the longest sound waves, which phono3py's mesh samples poorly, gives 14% of the conductivity. In grains of 100 nm, whose walls scatter every phonon, it is 1.90 W/(m K), or 88% as much. That includes 0.61 W/(m K) of tunnelling, which was calculated again with the walls' scattering added to the modes' widths. Of the heat in those grains, tunnelling aside, half is carried below 58 cm⁻¹ and nine tenths below 163, and the lowest three branches carry 66%. Tunnelling isn't calculated again for the mean values without four-phonon scattering and with one isotope of each element, but is held at 0.61 W/(m K).", "By the fitted force constants, the lowest optical mode at Γ is 61 cm⁻¹, with 45% of its kinetic energy on F (40% on F2), 28% on O (20% on O2) and 27% on V; and the lowest mode of the waves that double the cell, at q = (0, 0, 1/2), is 44 cm⁻¹, with 36% of its kinetic energy on V, 34% on F (21% on F2 and 13% on F1) and 29% on O (17% on O2). A mode can be low because its atoms are heavy, so these shares needn't show which atom is held most loosely.", "At 300 K its phonons are strongly damped. Heat then also shifts their frequencies, which is left out, and can change the value by a third or more. The widths and the four-phonon share may be too high, and the conductivity too low, since the crystal has stiff bonds, with phonons up to 3547 cm⁻¹, and where such bonds swing, as in a molecular ion, this method can overstate four-phonon scattering. Hydrogen's zero-point motion is large, and its effect on the force constants is left out. In our test, r²SCAN gave LiH 1.5 times its measured conductivity, and NaH 3 times a pressed pellet's.", "A separate calculation of its harmonic spectrum, by frozen waves, found no imaginary mode at its own wavevectors.", "The remaining notes are on the crystal's structure and ground state.", "Its volume ends 6% smaller than in the measured structure from which it began. The calculation leaves out thermal and zero-point expansion."]}, "run_times": {"this_property": ["Drawing of randomly displaced supercells: 6 s on 4 vCPUs (AMD EPYC).", "r²SCAN+U+rVV10 single point, 74 runs (spin-polarised): from 14 s (102 atoms, 4 k-points) to 1.7 min (170 atoms, 4 k-points) on 16 vCPUs, summing to 45 min.", "PBEsol+U single point, 2 runs (34 atoms, 30 k-points, spin-polarised): 7 s each on 16 vCPUs (AMD EPYC).", "PBEsol+U search for the lowest filling of the orbitals (34 atoms, 9 k-points, spin-polarised, light settings): 10 s on 4 vCPUs (AMD EPYC).", "PBEsol+U relaxation, 2 runs (34 atoms, spin-polarised): 24 s (30 k-points, 10 steps) and 41 s (120 k-points, 2 steps) on 16 vCPUs.", "PBEsol+U single point with band energies, 2 runs (34 atoms, 120 k-points, spin-polarised): 29 s (bands at 98 k-points) and 44 s (bands at 147 k-points) on 16 vCPUs (AMD EPYC).", "PBEsol+U DFPT permittivity and Born charges with their ground state (34 atoms, 60 k-points, further k-points of its own for the field's response, spin-polarised): 57 s on 16 vCPUs (AMD EPYC).", "phono3py and FourPhonon, phonon Boltzmann transport with three-phonon scattering and randomly sampled four-phonon processes, after a fit of force constants to given forces (34 atoms, 126 three-phonon q-points): 9.6 min on 16 vCPUs (AMD EPYC).", "Together these used 15 vCPU-hours."]}}